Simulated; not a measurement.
{"formula": "La2H2I3Cl", "space_group": "P3m1", "property": "electric field gradients and quadrupole couplings", "method": {"name": "r²SCAN+rVV10", "program": "dft", "known_error": "In our tests on 74 crystals, 83 quadrupole couplings of various elements lay typically 10% from the measured ones, and within 25% four times in five, though small ones can be far off."}, "notes": ["The gradients are for atoms at rest. Vzz is the tensor's principal value of largest size. A coupling is the size of eQVzz/h, for the isotope's tabulated quadrupole moment Q (Stone, IAEA, INDC(NDS)-0833, 2021). A site's number counts its element's sites in the structure's order.", "Spin–orbit coupling is left out, which can move the gradients at and beside I. In our tests it moved some heavy elements' by next to nothing, and Bi's in Bi₂Se₃ by over half.", "Our tests had no ²H.", "The remaining notes are on the crystal's structure and ground state.", "The gap of a halide in r²SCAN+rVV10 is typically 25 to 35% too narrow, by our tests.", "With spin–orbit coupling a gap in r²SCAN+rVV10 is usually too narrow, so it needn't be nearer the real one than the gap without."], "values": {"sites": {"La1": {"Vzz_1e21_V_per_m2": 5.82, "asymmetry": 0.0, "isotope": "139La", "quadrupole_coupling_size_MHz": 29.0, "highest_NQR_line_MHz": 6.21}, "La2": {"Vzz_1e21_V_per_m2": 9.71, "asymmetry": 0.0, "isotope": "139La", "quadrupole_coupling_size_MHz": 48.4, "highest_NQR_line_MHz": 10.4}, "H1": {"Vzz_1e21_V_per_m2": -0.35, "asymmetry": 0.0, "isotope": "2H", "quadrupole_coupling_size_MHz": 0.024, "highest_NQR_line_MHz": 0.018}, "H2": {"Vzz_1e21_V_per_m2": -0.36, "asymmetry": 0.0, "isotope": "2H", "quadrupole_coupling_size_MHz": 0.025, "highest_NQR_line_MHz": 0.018}, "I1": {"Vzz_1e21_V_per_m2": 7.29, "asymmetry": 0.0, "isotope": "127I", "quadrupole_coupling_size_MHz": 121, "highest_NQR_line_MHz": 36.4}, "I2": {"Vzz_1e21_V_per_m2": 7.39, "asymmetry": 0.0, "isotope": "127I", "quadrupole_coupling_size_MHz": 123, "highest_NQR_line_MHz": 36.9}, "I3": {"Vzz_1e21_V_per_m2": 5.54, "asymmetry": 0.0, "isotope": "127I", "quadrupole_coupling_size_MHz": 92.2, "highest_NQR_line_MHz": 27.7}, "Cl": {"Vzz_1e21_V_per_m2": -0.57, "asymmetry": 0.0, "Vzz_axis": "along c", "isotope": "35Cl", "quadrupole_coupling_size_MHz": 1.14, "highest_NQR_line_MHz": 0.568}}}, "structure": {"cell": {"a": 4.174, "c": 14.85}, "sites": [["La", "1a", 0, 0, 0], ["La", "1a", 0, 0, 0.4721], ["H", "1b", "1/3", "2/3", 0.4754], ["H", "1c", "2/3", "1/3", 1], ["I", "1b", "1/3", "2/3", 0.1479], ["I", "1b", "1/3", "2/3", 0.8521], ["I", "1c", "2/3", "1/3", 0.6212], ["Cl", "1c", "2/3", "1/3", 0.3584]], "relaxed_in": "r²SCAN+rVV10", "starting_structure": "a calculated one from the Open Quantum Materials Database"}, "ground_state": {"method": "r²SCAN+rVV10", "program": "dft", "energy_above_hull_meV_per_atom": 3, "magnetic_order": "none"}, "notes_on_the_results": {"notes": ["By Löwdin's projections, Cl's p orbital along the axis of Vzz holds 1.81 electrons, and the two across it 1.80 each on average. These counts move charge from anions to cations, so they compare only between sites with like neighbours, and to about 0.03 electron. In our tests an imbalance of under 0.2 electron followed the gradient poorly."]}, "run_times": {"this_property": ["r²SCAN+rVV10 single point with electric field gradients (8 atoms, 225 k-points): 28 s on 4 vCPUs (Intel Xeon).", "r²SCAN+rVV10 single point (8 atoms, 225 k-points): 34 s on 4 vCPUs (Intel Xeon).", "Together these used 4.1 vCPU-minutes."]}}